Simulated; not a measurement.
{"formula": "FeNi3", "space_group": "Pm-3m", "property": "relaxed structure and ground state", "method": {"name": "r²SCAN+D4", "program": "dft", "in_general": "The crystal is relaxed with density functional theory in a plane-wave PAW code, using r²SCAN+D4, with spin. That is r²SCAN, a meta-GGA functional, with the D4 correction for dispersion forces. DFT starts from a learned potential's guess (PET-MAD or PET-OMat) where that lies near the starting structure, and from the starting structure too where the guess goes far. A few collinear magnetic orders are tried wherever a moment survives, and the relaxation keeps the starting symmetry unless such an order lowers it. All this is at 0 K, for perfectly ordered crystals, without zero-point energy, spin–orbit coupling or a Hubbard U. D4 adds an attraction between pairs of atoms, whose strength goes by their elements, their numbers of neighbours and their estimated charges, and a term for triples. For many elements the pairs' strength can change abruptly with the number of neighbours, which put steps of up to 40 meV per atom in the energies of their measured crystals as we scaled the cells. Such steps turned up with Be, Na, Mg, K, Ca, Cr, Mn, Fe, Co, Ni, Rb, Sr, Tc, Ru, Pd, In, Sn, Cs, Ba, Eu, Re, Os, Tl and Pb, though seldom with some of them. Smaller ones, of up to about 7 meV per atom, also turned up with some of the other elements, most often Mo and W.", "caveats": ["In our tests, without D4, r²SCAN made most magnetic metals' net moments too large, a few by over half. A weak moment can be several times too large, and even a large one may not be real.", "r²SCAN puts the magnetic metals Cr, Fe and Co too low in energy beside many of their compounds, so one that has been made can seem unstable, most of all where that element is among its competing phases. In our tests, the formation energies of CoSb, Co₂P, Zr₂Co, HfCo₂, FeGe, FeSi and Cr₃Si lay about 0.1 to 0.2 eV per atom above measured ones, but those of Pt's alloys with Cr or Fe (CrPt₃, FePt, FePt₃ and Fe₃Pt) lay about as far below."]}, "notes": ["r²SCAN puts the magnetic metals Cr, Fe and Co too low in energy beside many of their compounds, so one that has been made can seem unstable, most of all where that element is among its competing phases. In our tests, the formation energies of CoSb, Co₂P, Zr₂Co, HfCo₂, FeGe, FeSi and Cr₃Si lay about 0.1 to 0.2 eV per atom above measured ones, but those of Pt's alloys with Cr or Fe (CrPt₃, FePt, FePt₃ and Fe₃Pt) lay about as far below.", "In our tests, without D4, r²SCAN made most magnetic metals' net moments too large, a few by over half. A weak moment can be several times too large, and even a large one may not be real.", "The dispersion term of r²SCAN+D4 can change abruptly with an atom's number of neighbours. As we scaled measured crystals' cells, this put steps of up to 39 meV per atom in the energies of some with Fe, and of up to 12 meV per atom in the energies of some with Ni. We didn't check this crystal or its elements' references for such a step. One could make its cell and energy wrong."], "structure": {"cell": {"a": 3.504}, "sites": [["Fe", "1a", 0, 0, 0], ["Ni", "3c", 0, 0.5, 0.5]], "relaxed_in": "r²SCAN+D4", "starting_structure": "a measured one from the Crystallography Open Database", "before_relaxation": {"space_group": "Pm-3m", "cell": {"a": 3.545}, "sites": [["Fe", "1a", 0, 0, 0], ["Ni", "3c", 0, 0.5, 0.5]]}}, "values": {"volume_Å3_per_atom": 10.75, "density_g_per_cm3": 8.95, "formation_energy_eV_per_atom": -0.128, "band_gap_eV": 0.0, "magnetic_order": "ferromagnetic", "net_spin_moment_μB_per_formula_unit": 5.29, "largest_atomic_spin_moment_μB": 3.18}, "measured": ["Measured at an unlisted temperature: a = 3.545 Å (Ahmed and Bevan, Mineralogical Magazine, 1981; COD 9013941). The relaxed volume is 3.4% smaller."], "notes_on_the_results": {"notes": ["Relaxed FeNi₃: space group Pm-3m, 4 atoms in the primitive cell, 10.75 Å³ per atom, 8.95 g/cm³", "Neighbours: Fe has 12 Ni at 2.48 Å [cuboctahedron]. Ni has 4 Fe at 2.48 Å and 8 Ni at 2.48 Å [cuboctahedron]. The shortest Fe–Fe distance is 3.50 Å.", "Formation energy: −0.128 eV per atom, from ferromagnetic bcc Fe (space group Im-3m) and ferromagnetic fcc Ni (space group Fm-3m).", "Magnetism: ferromagnetic, with a net moment of 5.29 μB per formula unit (μ₀M = 1.433 T). The moments within atomic spheres, whose radii are about 0.4 of each atom's shortest bond and so grow with it, are Fe 3.18, Ni 0.80 μB.", "This is the lowest state found from seven collinear starts. On the structure relaxed from parallel spins, rougher runs with fewer k-points give the states these energies in meV per Fe or Ni atom, by the share of Fe–Fe pairs that are opposed: parallel, 0; 1/6 at 3.50 Å, +61; 1/3 at 3.50 Å, +111; 2/3 at 3.50 Å, +126; all at 3.50 Å, +143. With each relaxed and with the full k-points, the best other state of short period lies 111 meV per Fe or Ni atom higher. An order that turns over less often, as with two layers up and two down, or unevenly, as with one spin in four, lies closer to parallel spins, at +61 meV per Fe or Ni atom in the rougher runs, but isn't counted as the best other state. The list leaves out the state without moments, which lies at +525.", "Band gap (r²SCAN+D4): none, so it is a metal. The density of states at the Fermi level, averaged over about 0.1 eV, is 0.61 per eV per atom. Its spin polarisation is 59%, in favour of the minority spin."]}, "run_times": {"this_calculation": ["r²SCAN+D4 single point, 11 runs: from 2 s (4 atoms, 686 k-points, light settings) to 37 s (16 atoms, 256 k-points, spin-polarised, light settings) on 4 vCPUs, summing to 2.4 min.", "r²SCAN+D4 relaxation (4 atoms, 864 k-points, spin-polarised, 4 steps): 49 s on 4 vCPUs (Intel Xeon).", "r²SCAN+D4 relaxation, 3 runs (spin-polarised): from 17 s (4 atoms, 5,324 k-points, 4 steps) to 54 s (8 atoms, 432 k-points, 6 steps) on 16 vCPUs, summing to 88 s.", "r²SCAN+D4 single point with band energies (4 atoms, 5,324 k-points, bands at 176 k-points, spin-polarised): 29 s on 4 vCPUs (AMD EPYC).", "Together these used 38 vCPU-minutes."]}}